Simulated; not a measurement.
{"formula": "Ca5Pd4Au", "space_group": "P4/mmm", "property": "Bader charges", "method": {"name": "r²SCAN, with Bader's analysis of the density", "program": "our DFT code", "known_error": "In our tests on over 100 crystals, our DFT code's and VASP's mean charges of an element differed by 0.01 e in the median, and by about 0.3 e at most, in perchlorates, where our DFT code's match a calculation with all the electrons."}, "notes": ["A Bader charge is not an oxidation state: in a salt it's usually smaller, and in an alloy it also counts how the atoms share the space.", "Our own script averages the atoms' charges, and gives any maximum of the density on a bond between two like atoms of a non-metal or metalloid to those atoms.", "Electrons between the atoms, as in an electride, count as an atom's unless the density has a maximum there.", "The values leave out spin–orbit coupling."], "values": {"mean_charges_e": {"Ca": 1.34, "Pd": -1.36, "Au": -1.29}, "mean_basin_volumes_Å3": {"Ca": 13.5, "Pd": 29.7, "Au": 32.2}}, "structure": {"cell": {"a": 3.521, "c": 17.65}, "sites": [["Ca", "1a", 0, 0, 0], ["Ca", "2g", 0, 0, 0.1967], ["Ca", "2g", 0, 0, 0.3938], ["Pd", "2h", 0.5, 0.5, 0.0986], ["Pd", "2h", 0.5, 0.5, 0.2954], ["Au", "1d", 0.5, 0.5, 0.5]], "relaxed_in": "r²SCAN", "starting_structure": "a calculated one from the Alexandria database"}, "ground_state": {"method": "r²SCAN", "program": "our DFT code", "energy_above_hull_meV_per_atom": 19, "magnetic_order": "none"}, "run_times": {"this_property": ["Our DFT code, r²SCAN single point with Bader charges (10 atoms, 392 k-points): 26 s on 4 vCPUs (AMD EPYC)."]}}